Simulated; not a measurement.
{"series": "ZrO2 with n Al on cation sites and n H on anion sites, in a cell of 32 formula units, stress-free", "what_changes": "the number n", "about": "These values are gathered from the members' own records, and the series may have further members that aren't given here. A pair of members is compared in the methods that have both. The methods disagree on it if two put it in opposite orders, each by more than any stated margin, and it's otherwise too close to tell if one is within that margin. Signs are counted likewise. A percentage is null where the mean size is within the margin. Agreement between methods doesn't show that they're right.", "quantities": [{"quantity": "the monoclinic (P2₁/c) phase's energy over the polar phase's, in meV per formula unit", "methods_and_checks": ["DFT, from structures that the learned potential PET-MAD proposed. Each semilocal functional has its own relaxations, and any other method is a single point on those of r²SCAN+rVV10. The nearest checks against measurements follow, for r²SCAN+rVV10. The tetragonal phase's energy over the monoclinic's at 0 K, against the heats of that change in hot HfO2 and ZrO2: 28% too high on 2 values (mark 30%); the change is 98% off. This missed our marks. Whether the dopants with which one lab found a high remanent polarisation (Y, La, Sr, Ba, Nd, Sm and Er) favour polar over monoclinic HfO2, at 6.25%, more than those with a low one (Al, Ga, In, Mg, Co and Ni): 42 of 42 pairs go the right way. This met our marks. The order within either group wasn't tested. Which way HfO2's phases move with more Y, Sr, Ba, Mg or Ce, against experiment: 5 of 6 go the right way. This met our marks. The wrong one is Mg's."], "members": [{"member": "n = 0 (Zr32O64)", "r²SCAN+rVV10": -34.2, "r²SCAN": -50.4, "PBEsol": -52.7, "LDA": -39.5, "HSE06": -62.7, "RPA@r²SCAN": -39.3}, {"member": "n = 1 (Zr31AlO63H)", "r²SCAN+rVV10": -28.1, "r²SCAN": -45.9, "PBEsol": -46.8, "LDA": -33.3, "HSE06": -60.3}, {"member": "n = 2 (Zr30Al2O62H2)", "r²SCAN+rVV10": -20.6, "r²SCAN": -37.1, "PBEsol": -39.8, "LDA": -28.0, "HSE06": -52.8}], "agreement": {"margin": 2.0, "all methods": {"on_each_member's_sign": {"agree": 3, "disagree": 0}, "on_each_pair's_order": {"agree": 3, "disagree": 0}}, "r²SCAN against r²SCAN+rVV10": {"on_each_member's_sign": {"agree": 3, "disagree": 0}, "on_each_pair's_order": {"agree": 3, "disagree": 0}, "mean_difference": -16.8, "mean_absolute_difference_as_percent_of_the_mean_size": 60.9, "mean_absolute_difference_in_changes_between_members_as_percent_of_their_mean_size": 11.8}, "PBEsol against r²SCAN+rVV10": {"on_each_member's_sign": {"agree": 3, "disagree": 0}, "on_each_pair's_order": {"agree": 3, "disagree": 0}, "mean_difference": -18.8, "mean_absolute_difference_as_percent_of_the_mean_size": 68.0, "mean_absolute_difference_in_changes_between_members_as_percent_of_their_mean_size": 5.1}, "LDA against r²SCAN+rVV10": {"on_each_member's_sign": {"agree": 3, "disagree": 0}, "on_each_pair's_order": {"agree": 3, "disagree": 0}, "mean_difference": -5.97, "mean_absolute_difference_as_percent_of_the_mean_size": 21.6, "mean_absolute_difference_in_changes_between_members_as_percent_of_their_mean_size": 16.2}, "HSE06 against r²SCAN+rVV10": {"on_each_member's_sign": {"agree": 3, "disagree": 0}, "on_each_pair's_order": {"agree": 3, "disagree": 0}, "mean_difference": -31.0, "mean_absolute_difference_as_percent_of_the_mean_size": 112.1, "mean_absolute_difference_in_changes_between_members_as_percent_of_their_mean_size": 27.2}}}, {"quantity": "the tetragonal (P4₂/nmc) phase's energy over the polar phase's, in meV per formula unit", "methods_and_checks": ["DFT, from structures that the learned potential PET-MAD proposed. Each semilocal functional has its own relaxations, and any other method is a single point on those of r²SCAN+rVV10. The nearest checks against measurements follow, for r²SCAN+rVV10. The tetragonal phase's energy over the monoclinic's at 0 K, against the heats of that change in hot HfO2 and ZrO2: 28% too high on 2 values (mark 30%); the change is 98% off. This missed our marks. Whether the dopants with which one lab found a high remanent polarisation (Y, La, Sr, Ba, Nd, Sm and Er) favour polar over monoclinic HfO2, at 6.25%, more than those with a low one (Al, Ga, In, Mg, Co and Ni): 42 of 42 pairs go the right way. This met our marks. The order within either group wasn't tested. Which way HfO2's phases move with more Y, Sr, Ba, Mg or Ce, against experiment: 5 of 6 go the right way. This met our marks. The wrong one is Mg's."], "members": [{"member": "n = 0 (Zr32O64)", "r²SCAN+rVV10": 26.8, "r²SCAN": 30.4, "PBEsol": 26.0, "LDA": 10.1, "HSE06": 31.7, "RPA@r²SCAN": 24.3}, {"member": "n = 1 (Zr31AlO63H)", "r²SCAN+rVV10": 14.7, "r²SCAN": 18.2, "PBEsol": 15.2, "LDA": -1.9, "HSE06": 19.3}, {"member": "n = 2 (Zr30Al2O62H2)", "r²SCAN+rVV10": -1.1, "r²SCAN": 0.3, "PBEsol": 0.5, "LDA": -13.2, "HSE06": 0.9}], "agreement": {"margin": 2.0, "all methods": {"on_each_member's_sign": {"agree": 1, "disagree": 0, "too_close_to_tell": 2}, "on_each_pair's_order": {"agree": 3, "disagree": 0}}, "r²SCAN against r²SCAN+rVV10": {"on_each_member's_sign": {"agree": 2, "disagree": 0, "too_close_to_tell": 1}, "on_each_pair's_order": {"agree": 3, "disagree": 0}, "mean_difference": 2.83, "mean_absolute_difference_as_percent_of_the_mean_size": 20.0, "mean_absolute_difference_in_changes_between_members_as_percent_of_their_mean_size": 7.9}, "PBEsol against r²SCAN+rVV10": {"on_each_member's_sign": {"agree": 2, "disagree": 0, "too_close_to_tell": 1}, "on_each_pair's_order": {"agree": 3, "disagree": 0}, "mean_difference": 0.433, "mean_absolute_difference_as_percent_of_the_mean_size": 6.8, "mean_absolute_difference_in_changes_between_members_as_percent_of_their_mean_size": 8.6}, "LDA against r²SCAN+rVV10": {"on_each_member's_sign": {"agree": 1, "disagree": 0, "too_close_to_tell": 2}, "on_each_pair's_order": {"agree": 3, "disagree": 0}, "mean_difference": -15.1, "mean_absolute_difference_as_percent_of_the_mean_size": 106.6, "mean_absolute_difference_in_changes_between_members_as_percent_of_their_mean_size": 16.5}, "HSE06 against r²SCAN+rVV10": {"on_each_member's_sign": {"agree": 2, "disagree": 0, "too_close_to_tell": 1}, "on_each_pair's_order": {"agree": 3, "disagree": 0}, "mean_difference": 3.83, "mean_absolute_difference_as_percent_of_the_mean_size": 27.0, "mean_absolute_difference_in_changes_between_members_as_percent_of_their_mean_size": 10.4}}}, {"quantity": "the polar phase's gap, in eV", "methods_and_checks": ["DFT, from structures that the learned potential PET-MAD proposed. Each semilocal functional has its own relaxations, and any other method is a single point on those of r²SCAN+rVV10. The gap counts a defect's level. The nearest checks against measurements follow. The HSE06 gap, against a film of Hf0.5Zr0.5O2: 6% too high on 1 value (mark 10%). This met our marks."], "members": [{"member": "n = 0 (Zr32O64)", "r²SCAN+rVV10": 4.4, "r²SCAN": 4.4, "PBEsol": 3.87, "LDA": 3.9, "HSE06": 5.52, "G₀W₀@r²SCAN": 5.76}, {"member": "n = 1 (Zr31AlO63H)", "r²SCAN+rVV10": 4.21, "r²SCAN": 4.21, "PBEsol": 3.7, "LDA": 3.72, "HSE06": 5.31}, {"member": "n = 2 (Zr30Al2O62H2)", "r²SCAN+rVV10": 4.17, "r²SCAN": 4.18, "PBEsol": 3.67, "LDA": 3.69, "HSE06": 5.27}], "agreement": {"margin": 0.03, "all methods": {"on_each_member's_sign": {"agree": 3, "disagree": 0}, "on_each_pair's_order": {"agree": 2, "disagree": 0, "too_close_to_tell": 1}}, "r²SCAN against r²SCAN+rVV10": {"on_each_member's_sign": {"agree": 3, "disagree": 0}, "on_each_pair's_order": {"agree": 2, "disagree": 0, "too_close_to_tell": 1}, "mean_difference": 0.00333, "mean_absolute_difference_as_percent_of_the_mean_size": 0.1, "mean_absolute_difference_in_changes_between_members_as_percent_of_their_mean_size": 4.3}, "PBEsol against r²SCAN+rVV10": {"on_each_member's_sign": {"agree": 3, "disagree": 0}, "on_each_pair's_order": {"agree": 2, "disagree": 0, "too_close_to_tell": 1}, "mean_difference": -0.513, "mean_absolute_difference_as_percent_of_the_mean_size": 12.1, "mean_absolute_difference_in_changes_between_members_as_percent_of_their_mean_size": 13.0}, "LDA against r²SCAN+rVV10": {"on_each_member's_sign": {"agree": 3, "disagree": 0}, "on_each_pair's_order": {"agree": 2, "disagree": 0, "too_close_to_tell": 1}, "mean_difference": -0.49, "mean_absolute_difference_as_percent_of_the_mean_size": 11.5, "mean_absolute_difference_in_changes_between_members_as_percent_of_their_mean_size": 8.7}, "HSE06 against r²SCAN+rVV10": {"on_each_member's_sign": {"agree": 3, "disagree": 0}, "on_each_pair's_order": {"agree": 3, "disagree": 0}, "mean_difference": 1.11, "mean_absolute_difference_as_percent_of_the_mean_size": 26.0, "mean_absolute_difference_in_changes_between_members_as_percent_of_their_mean_size": 8.7}}}, {"quantity": "the barrier to uniform reversal by the tetragonal structure, in meV per formula unit", "methods_and_checks": ["DFT, from structures that the learned potential PET-MAD proposed. Each semilocal functional has its own relaxations, and any other method is a single point on those of r²SCAN+rVV10. A barrier is its top over the starting state, so it leaves out the larger climb from any lower structure on the way. Barriers have no measured values. The nearest checks against measurements follow, for r²SCAN+rVV10. The steepest slope of a uniform reversal's energy against its polarisation, on the route where it's least, against the coercive fields along c of (111) HfO2 films with Ce, Y or Zr: 7.7 times as large on 5 values (mark 50%). This missed our marks. Films switch by nuclei and moving walls."], "members": [{"member": "n = 0 (Zr32O64)", "r²SCAN+rVV10": 42.2, "r²SCAN": 40.8, "PBEsol": 41.5, "LDA": 39.0, "HSE06": 41.1, "RPA@r²SCAN": 45.6}, {"member": "n = 1 (Zr31AlO63H)", "r²SCAN+rVV10": 37.3, "r²SCAN": 34.9, "PBEsol": 37.6, "LDA": 37.0, "HSE06": 34.3}, {"member": "n = 2 (Zr30Al2O62H2)", "r²SCAN+rVV10": 45.5, "r²SCAN": 42.0, "PBEsol": 44.5, "LDA": 45.1, "HSE06": 40.2}], "agreement": {"margin": 2.0, "all methods": {"on_each_member's_sign": {"agree": 3, "disagree": 0}, "on_each_pair's_order": {"agree": 1, "disagree": 0, "too_close_to_tell": 2}}, "r²SCAN against r²SCAN+rVV10": {"on_each_member's_sign": {"agree": 3, "disagree": 0}, "on_each_pair's_order": {"agree": 2, "disagree": 0, "too_close_to_tell": 1}, "mean_difference": -2.43, "mean_absolute_difference_as_percent_of_the_mean_size": 5.8, "mean_absolute_difference_in_changes_between_members_as_percent_of_their_mean_size": 25.6}, "PBEsol against r²SCAN+rVV10": {"on_each_member's_sign": {"agree": 3, "disagree": 0}, "on_each_pair's_order": {"agree": 3, "disagree": 0}, "mean_difference": -0.467, "mean_absolute_difference_as_percent_of_the_mean_size": 1.6, "mean_absolute_difference_in_changes_between_members_as_percent_of_their_mean_size": 15.9}, "LDA against r²SCAN+rVV10": {"on_each_member's_sign": {"agree": 3, "disagree": 0}, "on_each_pair's_order": {"agree": 2, "disagree": 0, "too_close_to_tell": 1}, "mean_difference": -1.3, "mean_absolute_difference_as_percent_of_the_mean_size": 3.1, "mean_absolute_difference_in_changes_between_members_as_percent_of_their_mean_size": 35.4}, "HSE06 against r²SCAN+rVV10": {"on_each_member's_sign": {"agree": 3, "disagree": 0}, "on_each_pair's_order": {"agree": 2, "disagree": 0, "too_close_to_tell": 1}, "mean_difference": -3.13, "mean_absolute_difference_as_percent_of_the_mean_size": 7.5, "mean_absolute_difference_in_changes_between_members_as_percent_of_their_mean_size": 51.2}}}, {"quantity": "the barrier to uniform reversal across the cation planes, in meV per formula unit", "methods_and_checks": ["DFT, from structures that the learned potential PET-MAD proposed. Each semilocal functional has its own relaxations, and any other method is a single point on those of r²SCAN+rVV10. A barrier is its top over the starting state, so it leaves out the larger climb from any lower structure on the way. Barriers have no measured values. The nearest checks against measurements follow, for r²SCAN+rVV10. The steepest slope of a uniform reversal's energy against its polarisation, on the route where it's least, against the coercive fields along c of (111) HfO2 films with Ce, Y or Zr: 7.7 times as large on 5 values (mark 50%). This missed our marks. Films switch by nuclei and moving walls."], "members": [{"member": "n = 0 (Zr32O64)", "r²SCAN+rVV10": 129.1, "r²SCAN": 142.4, "PBEsol": 134.8, "LDA": 130.7, "HSE06": 163.8, "RPA@r²SCAN": 144.0}, {"member": "n = 1 (Zr31AlO63H)", "r²SCAN+rVV10": 129.4, "r²SCAN": 143.2, "PBEsol": 131.6, "LDA": 125.3, "HSE06": 162.8}, {"member": "n = 2 (Zr30Al2O62H2)", "r²SCAN+rVV10": 135.3, "r²SCAN": 149.4, "PBEsol": 133.9, "LDA": 125.4, "HSE06": 167.0}], "agreement": {"margin": 2.0, "all methods": {"on_each_member's_sign": {"agree": 3, "disagree": 0}, "on_each_pair's_order": {"agree": 0, "disagree": 1, "too_close_to_tell": 2}}, "r²SCAN against r²SCAN+rVV10": {"on_each_member's_sign": {"agree": 3, "disagree": 0}, "on_each_pair's_order": {"agree": 2, "disagree": 0, "too_close_to_tell": 1}, "mean_difference": 13.7, "mean_absolute_difference_as_percent_of_the_mean_size": 10.5, "mean_absolute_difference_in_changes_between_members_as_percent_of_their_mean_size": 12.9}, "PBEsol against r²SCAN+rVV10": {"on_each_member's_sign": {"agree": 3, "disagree": 0}, "on_each_pair's_order": {"agree": 1, "disagree": 0, "too_close_to_tell": 2}, "mean_difference": 2.17, "mean_absolute_difference_as_percent_of_the_mean_size": 2.4, "mean_absolute_difference_in_changes_between_members_as_percent_of_their_mean_size": 114.5}, "LDA against r²SCAN+rVV10": {"on_each_member's_sign": {"agree": 3, "disagree": 0}, "on_each_pair's_order": {"agree": 0, "disagree": 1, "too_close_to_tell": 2}, "mean_difference": -4.13, "mean_absolute_difference_as_percent_of_the_mean_size": 4.0, "mean_absolute_difference_in_changes_between_members_as_percent_of_their_mean_size": 185.5}, "HSE06 against r²SCAN+rVV10": {"on_each_member's_sign": {"agree": 3, "disagree": 0}, "on_each_pair's_order": {"agree": 2, "disagree": 0, "too_close_to_tell": 1}, "mean_difference": 33.3, "mean_absolute_difference_as_percent_of_the_mean_size": 25.3, "mean_absolute_difference_in_changes_between_members_as_percent_of_their_mean_size": 48.4}}}, {"quantity": "the barrier on the lowest free path found, in meV per formula unit", "methods_and_checks": ["DFT, from structures that the learned potential PET-MAD proposed. Each semilocal functional has its own relaxations, and any other method is a single point on those of r²SCAN+rVV10. A barrier is its top over the starting state, so it leaves out the larger climb from any lower structure on the way. On a free path the rows of atoms needn't reverse in step, so its barrier depends on the cell's size. The main method is r²SCAN+rVV10. The other methods have only the saddle that is highest in the main one. Barriers have no measured values. The nearest checks against measurements follow, for r²SCAN+rVV10. The steepest slope of a uniform reversal's energy against its polarisation, on the route where it's least, against the coercive fields along c of (111) HfO2 films with Ce, Y or Zr: 7.7 times as large on 5 values (mark 50%). This missed our marks. Films switch by nuclei and moving walls."], "members": [{"member": "n = 0 (Zr32O64)", "note": "Its rows are in step at its top.", "r²SCAN+rVV10": 42.2, "r²SCAN": 40.8, "PBEsol": 41.6, "LDA": 38.3, "HSE06": 40.9}, {"member": "n = 1 (Zr31AlO63H)", "r²SCAN+rVV10": 33.5, "r²SCAN": 31.4, "PBEsol": 33.4, "LDA": 31.4, "HSE06": 30.8}, {"member": "n = 2 (Zr30Al2O62H2)", "r²SCAN+rVV10": 36.5, "r²SCAN": 33.2, "PBEsol": 35.2, "LDA": 36.0, "HSE06": 31.2}], "agreement": {"margin": 2.0, "all methods": {"on_each_member's_sign": {"agree": 3, "disagree": 0}, "on_each_pair's_order": {"agree": 2, "disagree": 0, "too_close_to_tell": 1}}, "r²SCAN against r²SCAN+rVV10": {"on_each_member's_sign": {"agree": 3, "disagree": 0}, "on_each_pair's_order": {"agree": 2, "disagree": 0, "too_close_to_tell": 1}, "mean_difference": -2.27, "mean_absolute_difference_as_percent_of_the_mean_size": 6.1, "mean_absolute_difference_in_changes_between_members_as_percent_of_their_mean_size": 21.8}, "PBEsol against r²SCAN+rVV10": {"on_each_member's_sign": {"agree": 3, "disagree": 0}, "on_each_pair's_order": {"agree": 2, "disagree": 0, "too_close_to_tell": 1}, "mean_difference": -0.667, "mean_absolute_difference_as_percent_of_the_mean_size": 1.8, "mean_absolute_difference_in_changes_between_members_as_percent_of_their_mean_size": 13.8}, "LDA against r²SCAN+rVV10": {"on_each_member's_sign": {"agree": 3, "disagree": 0}, "on_each_pair's_order": {"agree": 3, "disagree": 0}, "mean_difference": -2.17, "mean_absolute_difference_as_percent_of_the_mean_size": 5.8, "mean_absolute_difference_in_changes_between_members_as_percent_of_their_mean_size": 39.1}, "HSE06 against r²SCAN+rVV10": {"on_each_member's_sign": {"agree": 3, "disagree": 0}, "on_each_pair's_order": {"agree": 2, "disagree": 0, "too_close_to_tell": 1}, "mean_difference": -3.1, "mean_absolute_difference_as_percent_of_the_mean_size": 8.3, "mean_absolute_difference_in_changes_between_members_as_percent_of_their_mean_size": 46.0}}}, {"quantity": "the polarisation that reverses by the tetragonal structure, in μC/cm²", "methods_and_checks": ["DFT, from structures that the learned potential PET-MAD proposed. Each semilocal functional has its own relaxations, and any other method is a single point on those of r²SCAN+rVV10. The nearest checks against measurements follow, for r²SCAN+rVV10. The polarisation by the tetragonal route, against spontaneous ones inferred from Y-doped HfO2 films: 12% off on 3 values (mark 20%). This met our marks. That polarisation, against √3 times the remanent one of (111) HfO2 films with Ce, Y or Zr: 2.1 times as large on 5 values (mark 20%); the changes are 46% off; 2 of 2 go the right way. This missed our marks. A remanent value counts only the part of a film that is polar and switches."], "members": [{"member": "n = 0 (Zr32O64)", "r²SCAN+rVV10": 53.7, "r²SCAN": 51.7, "PBEsol": 54.5, "LDA": 56.4}, {"member": "n = 1 (Zr31AlO63H)", "r²SCAN+rVV10": 51.0, "r²SCAN": 48.8, "PBEsol": 52.0, "LDA": 54.3}, {"member": "n = 2 (Zr30Al2O62H2)", "r²SCAN+rVV10": 48.0, "r²SCAN": 45.8, "PBEsol": 49.3, "LDA": 51.9}], "agreement": {"margin": 0.3, "all methods": {"on_each_member's_sign": {"agree": 3, "disagree": 0}, "on_each_pair's_order": {"agree": 3, "disagree": 0}}, "r²SCAN against r²SCAN+rVV10": {"on_each_member's_sign": {"agree": 3, "disagree": 0}, "on_each_pair's_order": {"agree": 3, "disagree": 0}, "mean_difference": -2.13, "mean_absolute_difference_as_percent_of_the_mean_size": 4.2, "mean_absolute_difference_in_changes_between_members_as_percent_of_their_mean_size": 3.5}, "PBEsol against r²SCAN+rVV10": {"on_each_member's_sign": {"agree": 3, "disagree": 0}, "on_each_pair's_order": {"agree": 3, "disagree": 0}, "mean_difference": 1.03, "mean_absolute_difference_as_percent_of_the_mean_size": 2.0, "mean_absolute_difference_in_changes_between_members_as_percent_of_their_mean_size": 8.8}, "LDA against r²SCAN+rVV10": {"on_each_member's_sign": {"agree": 3, "disagree": 0}, "on_each_pair's_order": {"agree": 3, "disagree": 0}, "mean_difference": 3.3, "mean_absolute_difference_as_percent_of_the_mean_size": 6.5, "mean_absolute_difference_in_changes_between_members_as_percent_of_their_mean_size": 21.1}}}, {"quantity": "the polarisation that reverses across the cation planes, in μC/cm²", "methods_and_checks": ["DFT, from structures that the learned potential PET-MAD proposed. Each semilocal functional has its own relaxations, and any other method is a single point on those of r²SCAN+rVV10. The nearest checks against measurements follow, for r²SCAN+rVV10. The polarisation by the tetragonal route, against spontaneous ones inferred from Y-doped HfO2 films: 12% off on 3 values (mark 20%). This met our marks. That polarisation, against √3 times the remanent one of (111) HfO2 films with Ce, Y or Zr: 2.1 times as large on 5 values (mark 20%); the changes are 46% off; 2 of 2 go the right way. This missed our marks. A remanent value counts only the part of a film that is polar and switches."], "members": [{"member": "n = 0 (Zr32O64)", "r²SCAN+rVV10": 66.5, "r²SCAN": 67.8, "PBEsol": 66.2, "LDA": 66.1}, {"member": "n = 1 (Zr31AlO63H)", "r²SCAN+rVV10": 69.6, "r²SCAN": 71.3, "PBEsol": 69.1, "LDA": 68.6}, {"member": "n = 2 (Zr30Al2O62H2)", "r²SCAN+rVV10": 73.4, "r²SCAN": 75.5, "PBEsol": 72.7, "LDA": 71.7}], "agreement": {"margin": 0.3, "all methods": {"on_each_member's_sign": {"agree": 3, "disagree": 0}, "on_each_pair's_order": {"agree": 3, "disagree": 0}}, "r²SCAN against r²SCAN+rVV10": {"on_each_member's_sign": {"agree": 3, "disagree": 0}, "on_each_pair's_order": {"agree": 3, "disagree": 0}, "mean_difference": 1.7, "mean_absolute_difference_as_percent_of_the_mean_size": 2.4, "mean_absolute_difference_in_changes_between_members_as_percent_of_their_mean_size": 11.6}, "PBEsol against r²SCAN+rVV10": {"on_each_member's_sign": {"agree": 3, "disagree": 0}, "on_each_pair's_order": {"agree": 3, "disagree": 0}, "mean_difference": -0.5, "mean_absolute_difference_as_percent_of_the_mean_size": 0.7, "mean_absolute_difference_in_changes_between_members_as_percent_of_their_mean_size": 5.8}, "LDA against r²SCAN+rVV10": {"on_each_member's_sign": {"agree": 3, "disagree": 0}, "on_each_pair's_order": {"agree": 3, "disagree": 0}, "mean_difference": -1.03, "mean_absolute_difference_as_percent_of_the_mean_size": 1.5, "mean_absolute_difference_in_changes_between_members_as_percent_of_their_mean_size": 18.8}}}]}